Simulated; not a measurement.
{"material": "amorphous Hf₀.₆Sc₀.₄O₁.₈ on GaN", "family": "amorphous insulators on GaN and silicon carbide", "design": {"channel": "GaN", "host": "Hf", "guest": "Sc", "share": 0.4, "nitrogen": 0}, "what": "one cell of amorphous Hf₀.₆Sc₀.₄O₁.₈", "formula": "Hf21Sc14O63", "method": "Quenched from the melt with the learned potential PET-MAD, which also gave the vibrations, and relaxed with its cell in r²SCAN (our DFT code). The gap with vibrations is from one snapshot, so its difference from the gap at rest is noisy. A gap is at Γ. It passes over one filled level for every 20 anions, and up to as many empty ones that are spread over fewer than ten atoms. The optical permittivity is from r²SCAN in VASP.", "check_against_measurements": {"summary": "Barriers for holes were compared with 18 photoemission values from three groups, mostly of simple oxides on GaN. A change of insulator within one group's values was 0.63 eV off, against 1.03 eV for predicting no change, but among the metal oxides alone it was hardly better than predicting no change. Barriers for electrons failed the same check (1.6 eV off, no better than no change), and oxynitrides, the interface's own dipole and the other properties are unchecked.", "properties": {"barrier for holes": {"bar": "missed, with an error in a change of 0.63 eV, where 0.5 was allowed and predicting no change gives 1.03", "least_change_taken_as_resolved": "0.65 eV"}}, "failed": {"barrier for electrons": "an error in a change of 1.63 eV, against a bar of 0.50 and 1.60 for predicting no change"}}, "caveats": ["The hybrid's gaps of these glasses can miss those of real films by about 2 eV either way. Silica's is 9.9 eV against a measured 8.9 (Afanas'ev and Stesmans, 2000), and MgO's barriers on GaN are 2.3 eV for holes and 0.1 for electrons, against a measured 1.2 and 2.8 (Supardan and colleagues, 2019)."], "caution": "Some of these results are doubtful; see the notes after them.", "quench_ps": 14.7, "partly_crystallised": false, "density_g_cm3": 7.236, "optical_permittivity_zz": 4.148, "gap_ev": {"r2scan": 4.448, "hse06": 5.625, "dielectric_dependent_pbe0": 6.305, "dielectric_dependent_pbe0_with_vibrations": 6.138}, "cations": {"Hf": {"anions_around": 6.286, "median_bond_angstrom": 2.098}, "Sc": {"anions_around": 6.0, "median_bond_angstrom": 2.12}}, "largest_force_left_ev_angstrom": 0.036, "structure_from_learned_potential": {"lattice_angstrom": [[10.714, 0.0, 0.0], [0.0, 10.714, 0.0], [0.0, 0.0, 10.714]], "sites_fractional": [["Hf", 0.0729, 0.889, 0.7619], ["O", 0.7218, 0.1785, 0.3725], ["O", 0.8982, 0.8831, 0.1877], ["O", 0.5414, 0.5355, 0.9989], ["Hf", 0.0209, 0.0585, 0.0413], ["Sc", 0.0488, 0.2297, 0.7915], ["Sc", 0.9936, 0.4899, 0.3951], ["Hf", 0.7729, 0.0964, 0.7444], ["O", 0.228, 0.8044, 0.8396], ["O", 0.6706, 0.2259, 0.8443], ["O", 0.5067, 0.2512, 0.3032], ["Hf", 0.3593, 0.931, 0.9171], ["O", 0.9147, 0.189, 0.6587], ["O", 0.6411, 0.6976, 0.4998], ["O", 0.2728, 0.2857, 0.2865], ["Sc", 0.2574, 0.654, 0.3872], ["Hf", 0.7473, 0.8437, 0.5666], ["O", 0.788, 0.7134, 0.7013], ["Hf", 0.3989, 0.4584, 0.9076], ["Sc", 0.4881, 0.6063, 0.602], ["O", 0.3441, 0.3267, 0.0416], ["O", 0.7145, 0.7326, 0.9873], ["O", 0.8875, 0.929, 0.7028], ["O", 0.2188, 0.9892, 0.0233], ["Sc", 0.058, 0.9408, 0.4579], ["Hf", 0.7356, 0.5437, 0.0213], ["O", 0.3821, 0.0043, 0.2416], ["O", 0.6492, 0.9466, 0.4038], ["Sc", 0.668, 0.3743, 0.73], ["Hf", 0.2229, 0.4372, 0.1632], ["Hf", 0.2304, 0.8986, 0.1923], ["O", 0.562, 0.4619, 0.4646], ["O", 0.122, 0.5686, 0.2816], ["O", 0.1281, 0.7565, 0.0912], ["Hf", 0.8451, 0.2628, 0.4968], ["Hf", 0.4075, 0.3695, 0.4151], ["O", 0.4427, 0.7962, 0.0171], ["Hf", 0.7101, 0.5615, 0.3908], ["O", 0.0512, 0.347, 0.2211], ["O", 0.466, 0.7373, 0.7198], ["Hf", 0.1036, 0.2029, 0.3405], ["O", 0.6553, 0.9875, 0.6407], ["O", 0.3947, 0.7355, 0.4837], ["O", 0.3439, 0.7557, 0.2513], ["O", 0.4758, 0.0489, 0.0059], ["Sc", 0.6118, 0.8808, 0.058], ["Sc", 0.1739, 0.457, 0.6572], ["O", 0.7968, 0.4504, 0.5894], ["O", 0.7182, 0.978, 0.9093], ["O", 0.8173, 0.4009, 0.3562], ["O", 0.9429, 0.1117, 0.4], ["O", 0.2589, 0.5394, 0.808], ["Sc", 0.3552, 0.8477, 0.6317], ["O", 0.1801, 0.0939, 0.4777], ["Sc", 0.6762, 0.3201, 0.2407], ["Hf", 0.4258, 0.1743, 0.1429], ["O", 0.0189, 0.4186, 0.7704], ["O", 0.9816, 0.9124, 0.9317], ["O", 0.898, 0.5947, 0.0992], ["O", 0.0367, 0.3258, 0.4746], ["O", 0.7761, 0.4915, 0.8452], ["O", 0.3128, 0.5764, 0.0428], ["O", 0.0926, 0.2213, 0.985], ["O", 0.8922, 0.1509, 0.9015], ["O", 0.3753, 0.0061, 0.7468], ["Hf", 0.7271, 0.1502, 0.0149], ["O", 0.6383, 0.5261, 0.2185], ["Hf", 0.2889, 0.1251, 0.6265], ["Hf", 0.4697, 0.6412, 0.15], ["O", 0.2208, 0.2818, 0.7029], ["Hf", 0.8039, 0.0097, 0.2974], ["O", 0.5021, 0.4544, 0.7466], ["Hf", 0.9783, 0.7199, 0.2113], ["O", 0.8788, 0.8877, 0.4448], ["O", 0.8789, 0.6413, 0.3584], ["O", 0.3711, 0.5158, 0.2727], ["Sc", 0.5742, 0.104, 0.4994], ["O", 0.1541, 0.8529, 0.5938], ["O", 0.1093, 0.0485, 0.2241], ["Sc", 0.4791, 0.869, 0.3576], ["O", 0.5831, 0.7746, 0.2199], ["O", 0.6733, 0.0258, 0.158], ["O", 0.1236, 0.8152, 0.3355], ["O", 0.1029, 0.4806, 0.0199], ["O", 0.4215, 0.2332, 0.5446], ["O", 0.5845, 0.2521, 0.0885], ["O", 0.6876, 0.2231, 0.6063], ["Hf", 0.9049, 0.558, 0.707], ["O", 0.4192, 0.9845, 0.5095], ["O", 0.3057, 0.5015, 0.5194], ["Hf", 0.1526, 0.6458, 0.936], ["O", 0.1331, 0.0612, 0.7508], ["O", 0.0022, 0.6911, 0.8237], ["Sc", 0.9707, 0.3511, 0.0543], ["O", 0.7845, 0.358, 0.0735], ["O", 0.041, 0.5678, 0.5666], ["Sc", 0.8247, 0.8182, 0.8652], ["O", 0.8804, 0.1393, 0.1429]]}, "structure_after_r2scan": {"lattice_angstrom": [[10.841, 0.125, 0.178], [0.125, 10.632, 0.265], [0.178, 0.265, 10.733]], "sites_fractional": [["Hf", 0.0705, 0.8886, 0.7596], ["O", 0.7186, 0.1767, 0.3702], ["O", 0.8972, 0.876, 0.1958], ["O", 0.5417, 0.5437, 0.9881], ["Hf", 0.0258, 0.0575, 0.0379], ["Sc", 0.0437, 0.2227, 0.7757], ["Sc", 0.9675, 0.5055, 0.4288], ["Hf", 0.7729, 0.0936, 0.7441], ["O", 0.2377, 0.8133, 0.8348], ["O", 0.6797, 0.2273, 0.8452], ["O", 0.5036, 0.259, 0.2981], ["Hf", 0.3634, 0.9412, 0.9147], ["O", 0.911, 0.1866, 0.6511], ["O", 0.6424, 0.6943, 0.5121], ["O", 0.2614, 0.3018, 0.3141], ["Sc", 0.2529, 0.6521, 0.3888], ["Hf", 0.7431, 0.8373, 0.5752], ["O", 0.794, 0.7133, 0.7156], ["Hf", 0.4076, 0.4592, 0.9116], ["Sc", 0.485, 0.6014, 0.5984], ["O", 0.3476, 0.3257, 0.0524], ["O", 0.7042, 0.7352, 0.9926], ["O", 0.8884, 0.9284, 0.7129], ["O", 0.2213, 0.9901, 0.0198], ["Sc", 0.0565, 0.9359, 0.4523], ["Hf", 0.7323, 0.541, 0.0218], ["O", 0.3837, 0.0039, 0.2385], ["O", 0.6458, 0.9419, 0.4091], ["Sc", 0.6763, 0.3748, 0.7259], ["Hf", 0.2162, 0.4403, 0.1714], ["Hf", 0.2337, 0.898, 0.1918], ["O", 0.5554, 0.4789, 0.4499], ["O", 0.1077, 0.5582, 0.2946], ["O", 0.1375, 0.7571, 0.0949], ["Hf", 0.8395, 0.2607, 0.4866], ["Hf", 0.4064, 0.3737, 0.4159], ["O", 0.4454, 0.8044, 0.0262], ["Hf", 0.687, 0.5945, 0.3597], ["O", 0.067, 0.3203, 0.1828], ["O", 0.4635, 0.7289, 0.7191], ["Hf", 0.099, 0.2027, 0.3321], ["O", 0.6569, 0.9862, 0.6468], ["O", 0.3848, 0.7359, 0.4875], ["O", 0.349, 0.7568, 0.2549], ["O", 0.4793, 0.0541, 0.9981], ["Sc", 0.6118, 0.8885, 0.0568], ["Sc", 0.1815, 0.4643, 0.6696], ["O", 0.8235, 0.4456, 0.6005], ["O", 0.7232, 0.9779, 0.9173], ["O", 0.7947, 0.4165, 0.3621], ["O", 0.9384, 0.1083, 0.3954], ["O", 0.2658, 0.5377, 0.8138], ["Sc", 0.3487, 0.8422, 0.6401], ["O", 0.1767, 0.086, 0.4695], ["Sc", 0.6787, 0.3251, 0.2413], ["Hf", 0.4412, 0.1744, 0.1412], ["O", 0.0209, 0.4161, 0.7992], ["O", 0.9885, 0.9085, 0.9379], ["O", 0.8903, 0.6108, 0.0875], ["O", 0.0178, 0.3265, 0.4491], ["O", 0.7737, 0.487, 0.8484], ["O", 0.3168, 0.5781, 0.0429], ["O", 0.0953, 0.2153, 0.9616], ["O", 0.8962, 0.1448, 0.8959], ["O", 0.3768, 0.0101, 0.7403], ["Hf", 0.7376, 0.1513, 0.0168], ["O", 0.6287, 0.5155, 0.1973], ["Hf", 0.2842, 0.1212, 0.6113], ["Hf", 0.4664, 0.6384, 0.1465], ["O", 0.2039, 0.2816, 0.6721], ["Hf", 0.803, 0.0048, 0.2999], ["O", 0.5064, 0.4492, 0.746], ["Hf", 0.9801, 0.7113, 0.2046], ["O", 0.8765, 0.8851, 0.4551], ["O", 0.8653, 0.651, 0.3533], ["O", 0.3633, 0.5197, 0.273], ["Sc", 0.5744, 0.1014, 0.5053], ["O", 0.1503, 0.8492, 0.5939], ["O", 0.1086, 0.0429, 0.2231], ["Sc", 0.4749, 0.869, 0.3652], ["O", 0.5891, 0.7425, 0.2502], ["O", 0.666, 0.0234, 0.163], ["O", 0.1265, 0.8074, 0.337], ["O", 0.1052, 0.4984, 0.0267], ["O", 0.4249, 0.231, 0.545], ["O", 0.596, 0.257, 0.0846], ["O", 0.6847, 0.2253, 0.6047], ["Hf", 0.9075, 0.5558, 0.7222], ["O", 0.4174, 0.9835, 0.5092], ["O", 0.3074, 0.5035, 0.5262], ["Hf", 0.1657, 0.6566, 0.937], ["O", 0.1365, 0.0581, 0.7425], ["O", 0.0123, 0.6921, 0.8269], ["Sc", 0.9866, 0.362, 0.0171], ["O", 0.8019, 0.3588, 0.0764], ["O", 0.0455, 0.5692, 0.5806], ["Sc", 0.8337, 0.8149, 0.8797], ["O", 0.8786, 0.1232, 0.1414]]}, "notes_on_the_results": {"known_limit": "Against 12 measured cases on GaN and SiC, ten of this method's conduction edges were within about 0.8 eV, as often high as low. MgO's was about 3 eV too low, and that of an oxide of Al and Ti 1.5 eV too high. So a change in the barrier for electrons between insulators was no better than predicting none. "}, "run_times": ["r²SCAN and HSE06 on the channel's crystal in our DFT code (4 atoms): 11 s on 16 vCPUs (Intel Xeon).", "melt, quench and vibrations of the glass with PET-MAD, 6 runs (98 atoms): 1,134 to 1,281 s each on 4 vCPUs (Intel Xeon).", "r²SCAN relaxation of the glass in our DFT code, 6 runs (98 atoms): 154 to 332 s each on 16 vCPUs (AMD EPYC, Intel Xeon).", "levels of the glass in our DFT code, once with HSE06 and twice with dielectric-dependent PBE0, 6 runs (98 atoms): 350 to 711 s each on 16 vCPUs (AMD EPYC, Intel Xeon).", "melt and quench of the insulator on the channel with PET-MAD, 10 runs (289 atoms): 847 to 1,602 s each on 16 vCPUs (AMD EPYC, Intel Xeon).", "r²SCAN relaxation of the stack in our DFT code, 10 runs (379 atoms): 498 to 1,521 s each on 16 vCPUs (AMD EPYC)."]}